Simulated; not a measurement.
{"material": "amorphous Fe₅₈B₂₆Zr₁₁Mo₅", "nominal_atomic_percent": {"B": 26.0, "Fe": 58.0, "Mo": 5.0, "Zr": 11.0}, "how_its_cells_were_made": "The learned potential PET-OMat-S 1.0 cooled 4 melts of about 100 atoms (starting temperature 2900 to 3600 K) at 80 to 98 K/ps, with its pressure corrected to DFT's, to 45% of their starting temperature, and then to 300 K in a few ps. VASP, in r²SCAN at one k-point, with collinear spin from a ferromagnetic start, then relaxed each glass's atoms and volume at 0 K. So fast a quench leaves more disorder than a real glass has, and the composition may really crystallise or unmix.", "cell": "Number 2 of 3. One cell's values scatter about the glass's.", "atoms_in_the_cell": {"B": 26, "Fe": 58, "Mo": 5, "Zr": 11}, "structure": {"method": "A learned potential's quench, relaxed in r²SCAN by VASP.", "cubic_cell_side_angstrom": 10.484, "positions_angstrom": {"B": [[5.3, 1.97, 9.79], [8.89, 5.6, 7.98], [10.45, 0.06, 8.61], [0.12, 3.17, 2.3], [0.93, 1.14, 5.35], [4.59, 1.5, 2.51], [7.48, 9.49, 3.51], [5.95, 2.17, 3.4], [4.02, 8.21, 5.71], [5.29, 1.44, 6.52], [4.86, 4.61, 8.33], [0.8, 9.12, 8.17], [9.94, 1.47, 2.19], [1.86, 4.99, 7.48], [8.29, 0.24, 6.32], [2.94, 2.0, 2.28], [3.32, 4.17, 4.52], [4.54, 9.79, 0.19], [8.77, 2.98, 8.11], [10.22, 8.49, 4.82], [10.19, 7.66, 1.5], [6.97, 4.23, 0.53], [7.98, 9.33, 9.7], [3.71, 1.9, 7.11], [2.72, 8.32, 2.89], [1.48, 5.27, 9.2]], "Fe": [[6.28, 8.33, 0.13], [8.31, 8.75, 5.48], [6.83, 4.06, 2.71], [10.05, 8.68, 10.06], [8.46, 0.73, 8.5], [2.93, 8.7, 7.55], [6.39, 7.91, 2.71], [9.81, 1.82, 6.63], [9.47, 0.59, 0.18], [9.04, 8.07, 3.2], [9.0, 8.94, 7.9], [7.34, 2.09, 6.89], [4.19, 8.1, 1.54], [3.59, 4.3, 6.57], [9.54, 6.37, 4.66], [4.42, 9.3, 3.87], [0.48, 4.06, 0.26], [4.3, 10.15, 6.27], [1.72, 7.47, 9.21], [9.1, 4.43, 3.39], [1.36, 5.06, 5.02], [4.28, 0.45, 8.71], [5.02, 3.94, 10.31], [6.08, 2.35, 1.24], [6.5, 0.29, 10.22], [2.75, 6.6, 6.36], [1.21, 1.25, 3.26], [0.04, 4.25, 8.16], [0.33, 5.55, 2.16], [8.82, 3.11, 1.2], [2.94, 10.32, 2.2], [1.99, 3.79, 2.89], [0.26, 9.78, 1.98], [10.39, 6.31, 10.16], [1.28, 1.88, 0.99], [10.34, 9.93, 6.39], [5.88, 6.04, 9.82], [4.38, 3.7, 2.67], [8.04, 2.5, 4.39], [8.68, 4.55, 9.71], [5.37, 2.73, 8.02], [1.52, 3.04, 6.54], [0.13, 2.92, 4.5], [0.05, 2.12, 9.15], [7.82, 6.74, 6.59], [4.06, 8.02, 9.63], [5.51, 5.88, 1.67], [8.26, 9.2, 1.31], [7.15, 6.11, 4.21], [7.98, 7.14, 9.04], [3.99, 1.26, 0.58], [6.07, 8.21, 5.08], [1.7, 7.89, 1.18], [7.39, 2.54, 9.66], [7.02, 4.57, 7.94], [5.65, 10.18, 2.02], [0.97, 7.34, 3.5], [3.36, 5.87, 8.67]], "Mo": [[1.87, 0.66, 7.35], [9.45, 0.27, 4.23], [6.47, 0.5, 4.9], [9.03, 4.27, 6.13], [7.78, 0.97, 2.31]], "Zr": [[1.96, 9.41, 4.88], [1.99, 10.16, 10.07], [8.15, 6.27, 1.32], [5.31, 6.69, 7.11], [2.9, 5.56, 0.8], [4.02, 6.45, 3.94], [0.19, 7.01, 6.98], [5.87, 3.8, 5.33], [6.46, 9.55, 7.68], [3.46, 1.75, 4.68], [2.75, 3.0, 9.13]]}}, "density": {"method": "The volume that VASP's r²SCAN gave after the learned potential's quench.", "known_error": "Against 31 measured amorphous metals it was 3% high on average, and its root-mean-square error in a change was 9%.", "g_per_cm3": 7.21}}